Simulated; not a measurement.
{"property": "migration barrier of a dopant or an impurity", "host": "TiSi2", "host_structure": "C54", "guest": "W", "defect": "W on a site of Ti, paired with a vacancy of Ti", "definition": "The highest point of the lowest path that was found on which the guest can travel without end in at least one direction, counted from the defect's lowest form (a form is a relaxed local minimum). As for diffusion in equilibrium, the path needn't pass through that form, though a guest that starts there has to get out of it first. Only paths on which the vacancy stays within 4.9 Å of the guest's site count, so the path has any way that the vacancy needs round the guest as well as their exchange. At most one host atom may be on a site of another element, and it has to stay near the guest. It leaves out the energy to form the vacancy.", "method": "Plane-wave PAW DFT in our DFT code, on the host's r²SCAN lattice, with the supercell fixed and all atoms free. Forms were relaxed from many starts and joined by climbing-image elastic bands, in r²SCAN at 420 eV, in 96 sites with 2×2×2 k-points. In all it took 28 relaxations and 53 bands in r²SCAN. r²SCAN's barrier is from single points on the deciding structures, at 520 eV with 4×4×4 k-points. It has no spin polarisation. There is no zero-point, thermal, spin–orbit or added dispersion term.", "known_errors": "r²SCAN missed 10 measured activation energies of solutes in Cu and Al by 0.23 eV on average (at worst 0.56 too low). No other host was checked. The search can miss a lower form or path. A second one, with other random starts and twice the effort, moved 3 of 97 barriers by over 0.1 eV. VASP, on the same structures, came within 0.02 eV of 18 r²SCAN barriers of closed-shell defects in hosts with a gap, on average, and 0.11 at worst.", "doubts": ["Some of these results are doubtful; see the notes after them."], "migration_barrier_eV": {"r2SCAN": 5.17}, "r2SCAN_barrier_is_for_travel": "in all three dimensions", "highest_hop_in_which_the_guest_moves": {"top_over_the_lowest_form_eV": {"r2SCAN": 5.08}, "top_over_its_own_lower_end_in_r2SCAN_as_relaxed_eV": 2.68}, "directions": {"about": "These are r²SCAN's as relaxed, and those by extent count from form A. Directions and planes are in the conventional cell, and stand for their equivalents, which together may span more dimensions than one path does. All but the lowest had a lighter search, and so are upper bounds.", "r2SCAN_barriers_by_extent_of_travel_eV": {"in all three dimensions": 5.11}}, "path": {"about": "Structures and energies here are r²SCAN's as relaxed, before the final single points, and energies count from form A. A letter stands for all of a form's copies by symmetry, and a hop may be taken either way. Up to five of the lowest forms are listed, with those on the path. Other atoms than those named may lie well off their sites.", "forms": {"A": {"r2SCAN_energy_eV": 0.0, "is": "W on a site of Ti, with a site of Ti empty 3.2 Å from its own. Nearest to the guest are 10 Si at 2.53 to 2.75 Å."}, "B": {"r2SCAN_energy_eV": 0.05, "is": "W on a site of Ti, with a site of Ti empty 4.9 Å from its own. Nearest to the guest are 10 Si at 2.55 to 2.76 Å and at least 2 Ti at 3.17 to 3.18 Å."}, "C": {"r2SCAN_energy_eV": 0.1, "is": "W on a site of Ti, with a site of Ti empty 4.8 Å from its own. Nearest to the guest are 10 Si at 2.55 to 2.76 Å and 1 Ti at 3.17 Å."}, "D": {"r2SCAN_energy_eV": 0.12, "is": "W on a site of Ti, with a site of Ti empty 4.8 Å from its own. Nearest to the guest are 10 Si at 2.55 to 2.77 Å and at least 2 Ti at 3.17 Å."}, "E": {"r2SCAN_energy_eV": 0.25, "is": "W on a site of Ti, with a site of Ti empty 4.7 Å from its own. Nearest to the guest are 10 Si at 2.55 to 2.85 Å and 3 Ti at 3.17 to 3.18 Å."}, "F": {"r2SCAN_energy_eV": 1.99, "is": "W on a site of Ti, with a site of Si empty 2.7 Å from its own, and a host atom on another element's site. Nearest to the guest are 9 Si at 2.48 to 2.71 Å."}, "G": {"r2SCAN_energy_eV": 2.32, "is": "W on a site of Ti, with a site of Si empty 2.5 Å from its own, and a host atom on another element's site. Nearest to the guest are 9 Si at 2.49 to 2.74 Å and 1 Ti at 3.07 Å."}, "H": {"r2SCAN_energy_eV": 3.91, "is": "W 0.9 Å from a site of Si, with a site of Ti empty 2.7 Å from its own, and a host atom on another element's site. Nearest to the guest are 6 Si at 2.43 to 2.70 Å and 1 Si at 2.99 Å."}, "I": {"r2SCAN_energy_eV": 4.3, "is": "W between the sites, which leaves two sites empty, 2.5 Å apart, and a host atom on another element's site. Nearest to the guest are 6 Si at 2.47 to 2.69 Å and 1 Si at 2.94 Å."}}, "hops": [{"hop": 1, "between": ["A", "B"], "largest_moves": "Ti by 3.3 Å", "r2SCAN_energies_along_it_eV": [0.0, 0.45, 1.81, 2.91, 3.96, 3.62, 2.63, 1.05, 0.39, 0.05]}, {"hop": 2, "between": ["E", "B"], "largest_moves": "Ti by 3.3 Å", "r2SCAN_energies_along_it_eV": [0.25, 0.71, 2.05, 3.09, 4.03, 3.67, 2.65, 1.04, 0.28, 0.05]}, {"hop": 3, "between": ["E", "D"], "largest_moves": "Ti by 3.3 Å", "r2SCAN_energies_along_it_eV": [0.25, 0.69, 2.01, 3.46, 3.98, 3.63, 2.66, 1.11, 0.46, 0.12]}, {"hop": 4, "between": ["A", "G"], "largest_moves": "Si by 2.8 Å", "r2SCAN_energies_along_it_eV": [0.0, 0.25, 0.87, 1.54, 2.03, 2.29, 2.4, 2.36, 2.32]}, {"hop": 5, "between": ["G", "I"], "largest_moves": "W by 1.9 Å", "r2SCAN_energies_along_it_eV": [2.32, 2.42, 3.0, 4.28, 5.0, 4.54, 4.3]}, {"hop": 6, "between": ["I", "H"], "largest_moves": "Si by 2.5 Å and Si by 2.4 Å", "r2SCAN_energies_along_it_eV": [4.3, 4.45, 4.68, 4.99, 5.11, 4.99, 4.55, 4.24, 3.97, 3.91], "is_the_highest": true}, {"hop": 7, "between": ["H", "F"], "largest_moves": "W by 2.5 Å", "r2SCAN_energies_along_it_eV": [3.91, 3.97, 4.15, 4.45, 4.55, 4.15, 3.01, 2.19, 1.99]}, {"hop": 8, "between": ["A", "F"], "largest_moves": "Si by 2.6 Å", "r2SCAN_energies_along_it_eV": [0.0, 0.29, 0.78, 1.49, 1.95, 2.15, 2.05, 1.99]}], "a_sequence_of_hops_that_repeats": [1, 2, 3, 3, 2, 1, 4, 5, 6, 7, 8], "at_the_highest_saddle": "Nearest to the guest are 7 Si at 2.50 to 2.66 Å."}, "r2SCAN_as_relaxed_by_sites_in_the_supercell_eV": {"96": 5.11}, "structures": {"about": "The cells are the host's r²SCAN ones. The atoms are those within 4.5 Å of the guest, in Å from it, as r²SCAN relaxed them. The saddle needn't lie beside the lowest form.", "space_group": "Fddd (70)", "conventional_cell_ang": [[4.78, 0.0, 0.0], [0.0, 8.231, 0.0], [0.0, 0.0, 8.519]], "supercell_ang": [[0.0, 8.231, -8.519], [0.0, -8.231, -8.519], [-9.56, 8.231, 0.0]], "lowest_form": ["W 0.00 0.00 0.00", "Si 1.20 0.72 2.10", "Si -1.23 -0.78 2.09", "Si 1.17 -0.77 -2.13", "Si -1.21 0.73 -2.15", "Si -0.11 -2.70 -0.12", "Si 2.39 1.33 -0.04", "Si -2.40 1.31 -0.02", "Si -2.32 -1.45 -0.12", "Si 2.38 -1.36 -0.01", "Si -0.02 2.75 -0.03", "Ti 1.16 -2.08 2.08", "Ti -1.21 2.05 2.11", "Ti 1.18 2.04 -2.15", "Si 1.18 3.38 2.09", "Si -1.21 3.35 -2.16", "Si -1.19 -3.40 2.10", "Si 3.57 -0.73 2.10", "Si 3.55 0.69 -2.16", "Si -3.59 0.69 2.10", "Si 1.17 -3.43 -2.18", "Si -3.59 -0.74 -2.17", "Si -0.02 1.31 4.23", "Si -0.01 -1.36 4.23", "Si -0.12 -1.44 -4.20", "Si -0.02 1.30 -4.27"], "highest_saddle": ["W 0.00 0.00 0.00", "Si -1.83 0.79 1.51", "Si 2.04 -0.25 1.46", "Si -0.69 -1.95 1.45", "Si 0.67 -2.30 -0.93", "Si -2.36 -1.04 -0.04", "Si -1.60 1.80 -0.91", "Si -0.66 -0.33 -2.56", "Si 1.70 2.31 1.32", "Ti 3.01 -0.98 -0.78", "Ti 0.61 3.15 -0.80", "Si 2.91 1.73 -0.74", "Ti 1.76 1.02 -2.86", "Ti 0.60 -0.99 3.49", "Ti 1.76 -2.96 1.32", "Si 1.82 -1.68 -2.93", "Si -0.55 2.44 -2.97", "Si 0.56 1.76 3.51", "Si -1.68 0.33 3.73", "Si -0.54 3.95 1.38", "Si -4.23 0.40 -0.83", "Ti -0.59 -3.12 -2.95", "Si -2.85 -1.62 -2.86", "Ti -2.99 1.15 -2.96", "Si -1.78 -3.90 -0.81", "Si -3.18 2.66 1.47"]}, "notes_on_the_results": {"doubts": ["In r²SCAN the search met a form with two or more host atoms on other elements' sites, 1.3 eV under the path's top. It doesn't follow such forms, and a path through them could be lower."]}, "warnings_in_any_run_including_those_set_aside": {"cutoff_below_recommended": "The cutoff of 420 eV is below the recommended 500 eV.", "neb_electronic_states": "The barrier may be based on energies from two different electronic states.", "neb_end_point": "The last end point is at least 4.270 eV higher than another geometry on the same side of the energy maximum, so the barrier from this end point is underestimated."}, "run_times": ["a stretch of the search, which is many r²SCAN relaxations and elastic bands, in our DFT code, 4 runs (95 atoms): 1,412 to 6,598 s each on 16 vCPUs (AMD EPYC).", "r²SCAN single point, at the higher cutoff and on the finer mesh, in our DFT code, 6 runs (95 atoms): 163 to 202 s each on 16 vCPUs (AMD EPYC)."]}